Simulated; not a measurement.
{"formula": "Ca3Ni6Si2", "space_group": "Im-3m", "property": "magnetic moments under pressure", "method": {"name": "r²SCAN, from cells of slightly less and more volume with the shape and atoms relaxed, at 0 K", "program": "dft", "known_error": "In our tests of r²SCAN on three strongly magnetic metals, the net moment's fall with pressure was within 12% of the measured one in two of them, but three times too small in YFe₂, and in 29 crystals whose d ln m/d ln V was 1 or more, another meta-GGA found no magnetic order in half, and typically differed by a factor of two in the rest."}, "caution": "The crystal's structure or ground state is in some doubt; see the notes after the results.", "structure": {"cell": {"a": 8.764}, "sites": [["Ca", "12e", 0.2929, 0, 0], ["Ni", "24h", 0, 0.323, 0.323], ["Si", "8c", 0.25, 0.25, 0.25]], "relaxed_in": "r²SCAN", "starting_structure": "a calculated one from the Alexandria database"}, "values": {"log_moment_slope_with_log_volume": null, "hydrostatic_bulk_modulus_GPa": 105}, "ground_state": {"method": "r²SCAN", "program": "dft", "energy_above_hull_meV_per_atom": 37, "magnetic_order": "ferromagnetic", "kind_of_order_is_decided_in_this_method": false}, "notes_on_the_results": {"notes": ["With 2% less and more volume (steps of 0.02 in ln V), and the shape and atoms relaxed, in the same magnetic order, the pressure changes by +2.19 and −2.01 GPa, which is a bulk modulus of 105 GPa.", "The moments are too weak for a slope, at 0.042 μB per atom. From the squeezed cell to the stretched one, the integral of the spin density's size is 0.043, 0.042 and 0.042 μB per atom.", "The remaining notes are on the crystal's structure and ground state.", "The magnetic order is undecided, since a rougher run with opposed spins, which are slight within the atomic spheres, ended near or below parallel spins and wasn't followed up. DFT often gives a metal weak moments that the real one lacks, so this one's may not be real."]}, "run_times": {"this_property": ["r²SCAN relaxation in a fixed cell, 3 runs (22 atoms, 7×7×7 k-mesh, spin-polarised, 3 steps): 37 to 67 s each on 16 vCPUs, summing to 2.6 min."]}}